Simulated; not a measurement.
{"title": "Co-reactant's ligand exchange, on α-cristobalite SiO₂(101) with 4.9 single silanols per nm²: first Ta(NMe₂)₅ binds at O–H and loses NMe₂ as HNMe₂; and in this step N₂H₄ replaces the grafted group's NMe₂ with NHNH₂, releasing HNMe₂", "sort": "co-reactant's ligand exchange", "process": "Steps of this sort occur in a co-reactant's half-cycle of atomic layer deposition. These molecules and this surface are one of many combinations that were calculated for comparison, and need not be a working process.", "equation": "O–Ta(NMe₂)₄* + N₂H₄ → O–Ta(NMe₂)₃(NHNH₂)* + HNMe₂", "notation": "A star marks what is bound to the surface. The atoms before a grafted atom count the surface's hydrogens that its ligands have taken, and it may be bonded to more. NMe₂ is dimethylamido.", "surface": "α-cristobalite SiO₂(101) with 4.9 single silanols per nm², carrying the product of O–H* + Ta(NMe₂)₅ → O–Ta(NMe₂)₄* + HNMe₂. Its Ta atom is bonded to one O of the face's own", "molecules": ["Ta(NMe₂)₅, pentakis(dimethylamido)tantalum (PDMAT)", "N₂H₄, hydrazine", "HNMe₂, dimethylamine"], "series": [{"series": "on several surfaces: first Ta(NMe₂)₅ binds at X–H and loses NMe₂ as HNMe₂; and in this step N₂H₄ replaces the grafted group's NMe₂ with NHNH₂, releasing HNMe₂", "what_changes": "the surface", "here": "α-cristobalite SiO₂(101) with 4.9 single silanols per nm²"}, {"series": "on α-cristobalite SiO₂(101) with 4.9 single silanols per nm²: first TaL₅ binds at O–H and loses L as HL; and in this step N₂H₄ replaces the grafted group's L with NHNH₂, releasing HL", "what_changes": "the ligand L", "here": "NMe₂"}, {"series": "on α-cristobalite SiO₂(101) with 4.9 single silanols per nm²: first Ta(NMe₂)₅ binds at O–H and loses NMe₂ as HNMe₂; and in this step HY replaces the grafted group's NMe₂ with Y, releasing HNMe₂", "what_changes": "the molecule HY", "here": "N₂H₄"}], "method": {"slab": "The slab was cut from the bulk crystal, with two sheets of tetrahedra. Its lowest layers are held at the bulk's places, and their cut bonds are capped with H. Its top was annealed with the learned potential PET-MAD-S 1.6, and r²SCAN+rVV10 then chose among several forms. The cell has r²SCAN+rVV10's own lattice constants. For this record DFT relaxed all but the 40 held atoms of the slab's 148 (TaSi₃₂C₈H₃₉N₄O₆₄), in a periodic cell of 12.86 by 12.86 Å at 99° (1.63 nm²) that is 27.5 Å high. Any DFT that went into making the slab beforehand, as for its lattice constants, was done in our DFT code, another plane-wave PAW code.", "dft": "Plane-wave PAW DFT in VASP 6.6.1, with a cutoff of 500 eV, the Γ point alone, Gaussian smearing of 0.01 eV and a dipole correction. Each gas is one molecule in a box, at the same cutoff. The PAW datasets are VASP's C_GW_new, H_GW, N_GW_new, O_GW_new, Si and Ta_sv_GW, whose projectors are applied in real space on slabs. Structures were converged on r²SCAN+rVV10's own forces, to 0.03 eV/Å unless a doubt says otherwise, by our optimiser, in which a learned potential only chooses the next point. Each energy is then a single point from a fresh start, with its total moment held at a whole number. Where a closed shell on a slab had orbitals that polarise easily, or a narrow gap, a start with opposed moments was tried too, and a triplet if that won, if the gap was narrow or, in r²SCAN+rVV10, if one atom had filled and empty levels close together. A molecule with a small gap was tried at other total moments. Other methods began from r²SCAN+rVV10's moments, and on a slab kept an open shell's total. The lowest state is given, and that search can miss a lower one. The values in HSE06-D3(BJ), rev-vdW-DF2 and RPBE are such single points on r²SCAN+rVV10's structures, and not those methods' own minima or saddles. RPBE has no dispersion term, so can put a state that dispersion binds, as it does a large adsorbed molecule, far too high. Short launches in RPBE start each run, seed its spins, and print the charges of r²SCAN+rVV10's orbitals, which they then hold still. Their energies and forces, of which VASP can warn, aren't used.", "search": "Paths were searched with the potential PET-MAD (PET-MAD-S 1.6, learned from r²SCAN without spin), with D3(BJ) added. From 9 choices of reacting atoms it relaxed 219 poses with the bonds half made, tried to climb from 32 of them to saddles, and drove the bonds from 20 other starts, and found 38 paths, repeats included. The choices were of these sorts: at the grafted Ta, with the molecule's hydrogen going straight to the NMe₂; at the grafted Ta, with the molecule's proton passed on by an OH bonded to one Si. A second learned potential made 177 further searches for saddles and relaxed 200 poses of the adsorbed gas. 5 of the lowest paths were then tried in DFT. The record gives one that runs downhill from the gas if there is one, and otherwise the lowest, preferring those without side reactions. Each saddle has a negative curvature in DFT, and was followed down on both sides. A lower path, or another reaction altogether, may exist. Any barrier between the gas and the path's start wasn't searched for in DFT.", "clusters": "A value “on a cluster” is the slab's in HSE06-D3(BJ), plus the named method's less HSE06-D3(BJ)'s on C2H21N6O2SiTa, which is cut from each structure around the reacting atoms, with H on its 10 cut bonds. A gas is its own cluster. Those runs are PySCF's, all-electron and scalar-relativistic (X2C), with density fitting and no counterpoise correction. The functionals are in x2c-TZVPPall with added diffuse functions, and the VV10 and rVV10 terms are evaluated on densities that were converged without them. Whatever the cluster leaves out, such as most of a molecule's binding by dispersion, stays the hybrid's. As a test of the cut, the change from r²SCAN+rVV10 to HSE06-D3(BJ) in the reaction energy differs by 0.00 eV between cluster and slab, or 2% of that value. In six other cases, ωB97M-V's values on a cluster lay a mean 0.07 eV (6%) from its values on the whole slab in our DFT code, mostly binding more, and 0.19 eV (25%) for one adsorption.", "zero_point_terms": "They are harmonic, from the vibrations of 15 atoms at and around the reacting bonds, with all the others held. Each is for r²SCAN+rVV10's own states, and needn't suit a method whose value is between others. None is given for a value whose free molecule isn't wholly among those atoms. DFT's are from central differences of 0.03 Å, which soften the turning of an X–H, so that a free H₂'s or HF's reads up to about 200i cm⁻¹. "}, "known_errors": ["This sort of step missed our check against measurements. Against 4 measured apparent activation energies, of silanes with silica's OH and of water with Al–CH₃, with zero-point terms added, r²SCAN+rVV10 was off by 0.27 eV on average (31% of their mean size), and too low in 2. On the same structures the error was 0.26 eV (30%) in HSE06-D3(BJ), 0.28 eV (33%) in rev-vdW-DF2, 0.48 eV (56%) in RPBE. Of 5 differences over 0.3 eV between those cases, r²SCAN+rVV10 had the right sign in 3, and was off by 0.45 eV (55%) on average. One reference was measured in supercritical CO₂, and one is our slope through two measured rates. No barrier of a metal precursor, or on a nitride, was checked. As a rough test of energies, one molecule's ligand exchanges in r²SCAN+rVV10 released this share of a whole cycle's measured heat, which includes the film's condensation: 72% for Al₂O₃. These checks, and any counts of repeated searches, are from calculations in our DFT code, another code. On our DFT code's structures for 81 cases, VASP's barriers and energies differed from that code's by a mean 0.016 eV in r²SCAN+rVV10 (1.4% of their mean size), by 0.009 eV or less in HSE06-D3(BJ) and RPBE (under 1%), and by 0.031 eV in rev-vdW-DF2 (3%). In the 38 quickest of 64 cases that were repeated whole, r²SCAN+rVV10's values differed by a median 0.013 eV (1%). But three of those searches ended with another path or site, and had values up to fourfold, or 1.5 eV, apart.", "In 97 random steps of this kind, searched with one potential, a second search with twice the tries found a path more than 0.1 eV lower, or one with no barrier, in 16, where barriers averaged 0.9 eV. Three slower ones hadn't ended, and neither search can find a mechanism that wasn't among its routes.", "In our DFT code, a finer k-mesh moved barriers and reaction energies by under 0.01 eV on average (under 1%), and by 0.17 eV at most.", "Energies are electronic ones, extrapolated to no smearing, with no zero-point, thermal or entropy terms and no spin–orbit coupling. They hold for this slab and coverage, and the slab's size wasn't varied for this case."], "doubts": ["Some of these results are doubtful; see the notes after them."], "reacting_bonds": {"site_and_mechanism": "at the grafted Ta, with the molecule's proton passed on by an OH bonded to one Si", "bonds_to_form": ["Ta112–N149", "H151–O98", "H102–N114"], "bonds_to_break": ["N149–H151", "O98–H102"], "bonds_free_to_break_or_stay": ["Ta112–N114"]}, "outcome": "One saddle was found on the path. The path's largest rise is from the path's end to the products apart.", "values": [{"quantity": "barrier, for a later part of the step", "definition": "The energy of the saddle less that of the path's start.", "eV": {"r²SCAN+rVV10": 0.01, "HSE06-D3(BJ)": 0.02, "rev-vdW-DF2": 0.01, "RPBE": 0.01, "ωB97M-V on a cluster": 0.04}, "agreement": "The slab's 3 methods with dispersion span 0.01 eV.", "zero_point_term_to_add_eV": {"r²SCAN+rVV10": -0.08}}, {"quantity": "saddle's energy from the gas, for a later part of the step", "definition": "The energy of the saddle less that of the reactants apart. It's negative where the saddle lies below the gas's level.", "eV": {"r²SCAN+rVV10": -1.23, "HSE06-D3(BJ)": -1.07, "rev-vdW-DF2": -1.14, "RPBE": -0.21, "ωB97M-V on a cluster": -1.08}, "agreement": "The slab's 3 methods with dispersion agree on the sign, and span 0.16 eV, or 13% of r²SCAN+rVV10's value. RPBE, without dispersion, has the same sign as r²SCAN+rVV10."}, {"quantity": "reverse barrier, for a part of the step", "definition": "The energy of the saddle less that of the path's end.", "eV": {"r²SCAN+rVV10": 0.1, "HSE06-D3(BJ)": 0.1, "rev-vdW-DF2": 0.06, "RPBE": 0.07, "ωB97M-V on a cluster": 0.16}, "agreement": "The slab's 3 methods with dispersion span 0.04 eV.", "zero_point_term_to_add_eV": {"r²SCAN+rVV10": -0.07}}, {"quantity": "largest rise", "definition": "Each method's own largest rise from one state to a later one, between the reactants and the products, among the states that it calculated. In r²SCAN+rVV10 it's from the path's end to the products apart.", "eV": {"r²SCAN+rVV10": 1.09, "HSE06-D3(BJ)": 0.92, "rev-vdW-DF2": 0.99, "RPBE": 0.09, "ωB97M-V on a cluster": 1.0}, "agreement": "The slab's 3 methods with dispersion span 0.17 eV, or 16% of r²SCAN+rVV10's value."}, {"quantity": "adsorption energy", "definition": "The energy of the adsorbed complex less that of the reactants apart. It's negative where the gas binds, before it reacts. Only places near the reacting sites were searched.", "eV": {"r²SCAN+rVV10": -0.82, "HSE06-D3(BJ)": -0.64, "rev-vdW-DF2": -0.67, "RPBE": 0.09, "ωB97M-V on a cluster": -0.74}, "agreement": "The slab's 3 methods with dispersion agree on the sign, and span 0.18 eV, or 22% of r²SCAN+rVV10's value. RPBE, without dispersion, has the opposite sign to r²SCAN+rVV10."}, {"quantity": "reaction energy", "definition": "The energy of the products apart less that of the reactants apart. It's negative where the step releases energy. The surface after was relaxed from this path's end, and may not be in its lowest form.", "eV": {"r²SCAN+rVV10": -0.24, "HSE06-D3(BJ)": -0.25, "rev-vdW-DF2": -0.21, "RPBE": -0.5, "ωB97M-V on a cluster": -0.24}, "agreement": "The slab's 3 methods with dispersion agree on the sign, and span 0.04 eV, or 17% of r²SCAN+rVV10's value. RPBE, without dispersion, has the same sign as r²SCAN+rVV10."}, {"quantity": "reaction energy to the lowest product found", "definition": "The same equation's energy, to the lowest product of a separate search over sites and conformers, which a learned potential proposed and DFT relaxed. No path to that product was calculated. This case's series take this value. Its route or site, before it relaxed: at the grafted Ta, with the molecule's proton passed on by an OH bonded to one Si. In it O106 is bonded to H151 and Si82; Ta112 is bonded to N123, O105, N132, N141, N149 and N150; N149 is bonded to H152, N150 and Ta112; H151 is bonded to O106.", "eV": {"r²SCAN+rVV10": -0.53, "HSE06-D3(BJ)": -0.53, "rev-vdW-DF2": -0.52, "RPBE": -0.88}, "agreement": "The slab's 3 methods with dispersion agree on the sign, and span 0.01 eV, or 2% of r²SCAN+rVV10's value. RPBE, without dispersion, has the same sign as r²SCAN+rVV10."}, {"quantity": "reaction energy before anything leaves", "definition": "The energy of the path's end less that of the reactants apart.", "eV": {"r²SCAN+rVV10": -1.33, "HSE06-D3(BJ)": -1.17, "rev-vdW-DF2": -1.2, "RPBE": -0.28, "ωB97M-V on a cluster": -1.24}, "agreement": "The slab's 3 methods with dispersion agree on the sign, and span 0.16 eV, or 12% of r²SCAN+rVV10's value. RPBE, without dispersion, has the same sign as r²SCAN+rVV10."}, {"quantity": "desorption energy of what leaves", "definition": "The energy of the products apart less that of the path's end. It includes the surface's relaxation afterwards, and no barrier to it was searched for.", "eV": {"r²SCAN+rVV10": 1.09, "HSE06-D3(BJ)": 0.92, "rev-vdW-DF2": 0.99, "RPBE": -0.22, "ωB97M-V on a cluster": 1.0}, "agreement": "The slab's 3 methods with dispersion agree on the sign, and span 0.17 eV, or 16% of r²SCAN+rVV10's value. RPBE, without dispersion, has the opposite sign to r²SCAN+rVV10."}], "notes": ["No rate is given, since the barrier or the vibrations that were calculated don't support one.", "HSE06-D3(BJ)'s exact exchange is on VASP's coarser grid (PRECFOCK = Fast). "], "states": {"about": "All of these are r²SCAN+rVV10's, unless a key names another method. An atom's number is its place in the cell, and a bonded neighbour is any atom within about 1.3 times the sum of the covalent radii, which at a saddle can be a mere contact. Energies count from the surface before the step, with any arriving gas far away. An imaginary wavenumber is from DFT's curvature along a direction that the optimiser's model gave, so its size is roughly a lower limit. Stiff vibrations are the harmonic ones above 1300 cm⁻¹, of the atoms around the reacting bonds alone. A slab's gap and edges are those of the whole thin slab at its k-points, surface states and underside included, so they aren't the material's own. Where a molecule has no bound empty level, its LUMO is a state of its box. The dipole is the whole cell's, and is positive where its positive end is on top. Bader's charges are from VASP's smooth valence density, in basins that critic2 found, and in tests lay up to 0.23 e from those of our DFT code (about 6% of Si's, and 10% of H's). ", "in_order": [{"state": "the surface before the step", "is": "a minimum", "lengths_Å": {"H102–N114": 1.73, "O98–H102": 1.01, "Ta112–N114": 2.07}, "stiff_vibrations_per_cm": [2852], "bonded_neighbours_Å": {"O98": "H102 1.01, Si74 1.62", "H102": "O98 1.01", "Ta112": "N132 1.95, N123 1.98, N141 2.03, N114 2.07, O105 2.02", "N114": "C113 1.46, C115 1.47, Ta112 2.07"}, "bader_charges_e": {"O98": -1.52, "H102": 0.67, "Ta112": 2.62, "N114": -1.28}, "gap_eV": {"r²SCAN+rVV10": 3.81, "HSE06-D3(BJ)": 4.72}, "band_edges_from_the_vacuum_eV": {"r²SCAN+rVV10": {"highest_filled": -5.08, "lowest_empty": -1.26}, "HSE06-D3(BJ)": {"highest_filled": -5.68, "lowest_empty": -0.96}}, "dipole_e_Å": 0.61}, {"state": "the arriving gas", "is": "a molecule of N₂H₄", "lengths_Å": {"N149–H151": 1.02}, "stiff_vibrations_per_cm": [1319, 1669, 3424, 3526], "bonded_neighbours_Å": {"N149": "H152 1.01, H151 1.02, N150 1.43", "H151": "N149 1.02"}, "bader_charges_e": {"N149": -0.81, "H151": 0.4}, "homo_lumo_gap_eV": {"r²SCAN+rVV10": 5.76, "HSE06-D3(BJ)": 6.31}}, {"state": "the adsorbed complex", "is": "a minimum off the path, the lowest that was found with the gas whole, which may lie at another site", "energy_eV": -0.82, "lengths_Å": {"N149–H151": 1.02, "N149–Ta112": 2.37, "N150–H101": 1.83}, "stiff_vibrations_per_cm": [1354, 1648, 3402, 3480, 3679], "bonded_neighbours_Å": {"H101": "O97 0.99", "Ta112": "N132 1.98, N141 2.04, N123 2.05, N114 2.07, N149 2.37, O105 2.05", "N149": "H151 1.02, H152 1.02, N150 1.45, Ta112 2.37", "N150": "H153 1.01, H154 1.02, N149 1.45", "H151": "N149 1.02"}, "bader_charges_e": {"H101": 0.69, "Ta112": 2.68, "N149": -0.9, "N150": -0.88, "H151": 0.46, "sum over the atoms from the gas": 0.09}, "gap_eV": {"r²SCAN+rVV10": 3.09, "HSE06-D3(BJ)": 3.98}, "dipole_e_Å": 0.45}, {"state": "the path's start", "is": "a minimum", "energy_eV": -1.23, "lengths_Å": {"Ta112–N149": 2.28, "H151–O98": 1.43, "H102–N114": 1.02, "N149–H151": 1.12, "O98–H102": 4.04, "Ta112–N114": 2.43}, "stiff_vibrations_per_cm": [1334, 1415, 1472, 1656, 2062, 3374, 3376], "bonded_neighbours_Å": {"O98": "Si74 1.57", "H102": "N114 1.02", "Ta112": "O105 1.98, N123 1.98, N132 1.99, N141 2.03, N149 2.28, N114 2.43", "N114": "H102 1.02, C115 1.47, C113 1.48, Ta112 2.43", "N149": "H152 1.02, H151 1.12, N150 1.45, Ta112 2.28", "H151": "N149 1.12"}, "bader_charges_e": {"O98": -1.53, "H102": 0.49, "Ta112": 2.67, "N114": -1.22, "N149": -0.96, "H151": 0.57, "sum over the atoms from the gas": 0.08}, "gap_eV": {"r²SCAN+rVV10": 3.47, "HSE06-D3(BJ)": 4.4}, "dipole_e_Å": 1.24}, {"state": "the saddle", "is": "a saddle", "energy_eV": -1.23, "lengths_Å": {"Ta112–N149": 2.25, "H151–O98": 1.28, "H102–N114": 1.02, "N149–H151": 1.21, "O98–H102": 4.06, "Ta112–N114": 2.44}, "angles_deg": {"H151–N149–Ta112": 123, "N114–Ta112–N149": 90, "N149–H151–O98": 161, "H102–O98–H151": 53, "O98–H102–N114": 78, "Ta112–N114–H102": 92}, "imaginary_wavenumber_per_cm": 210, "stiff_vibrations_per_cm": [1423, 1469, 1553, 1666, 3369, 3378], "bonded_neighbours_Å": {"O98": "Si74 1.57", "H102": "N114 1.02", "Ta112": "O105 1.98, N132 1.99, N123 1.99, N141 2.03, N149 2.25, N114 2.44", "N114": "H102 1.02, C115 1.47, C113 1.48, Ta112 2.44", "N149": "H152 1.02, H151 1.21, N150 1.45, Ta112 2.25", "H151": "N149 1.21"}, "bader_charges_e": {"O98": -1.52, "H102": 0.47, "Ta112": 2.68, "N114": -1.2, "N149": -0.95, "H151": 0.58}, "gap_eV": {"r²SCAN+rVV10": 3.51, "HSE06-D3(BJ)": 4.42}, "dipole_e_Å": 1.18}, {"state": "the path's end", "is": "a minimum", "energy_eV": -1.33, "lengths_Å": {"Ta112–N149": 2.15, "H151–O98": 1.01, "H102–N114": 1.02, "N149–H151": 1.69, "O98–H102": 4.49, "Ta112–N114": 2.44}, "stiff_vibrations_per_cm": [1446, 1450, 2859, 3402, 3412], "bonded_neighbours_Å": {"O98": "H151 1.01, Si74 1.61", "H102": "N114 1.02", "Ta112": "N132 1.99, N123 2.02, N141 2.03, N149 2.15, N114 2.44, O105 2.00", "N114": "H102 1.02, C115 1.47, C113 1.47, Ta112 2.44", "N149": "H152 1.02, N150 1.44, Ta112 2.15", "H151": "O98 1.01"}, "bader_charges_e": {"O98": -1.52, "H102": 0.46, "Ta112": 2.69, "N114": -1.19, "N149": -0.94, "H151": 0.67}, "gap_eV": {"r²SCAN+rVV10": 3.65, "HSE06-D3(BJ)": 4.55}, "dipole_e_Å": 0.9}, {"state": "the surface after the step", "is": "a minimum", "lengths_Å": {"Ta112–N149": 2.08, "H151–O98": 0.98, "N149–H151": 1.89}, "stiff_vibrations_per_cm": [1443, 3376, 3437], "bonded_neighbours_Å": {"O98": "H151 0.98, Si74 1.61", "Ta112": "N132 1.94, N123 2.01, N141 2.01, N149 2.08, O105 1.98", "N149": "H152 1.02, N150 1.43, Ta112 2.08", "H151": "O98 0.98"}, "bader_charges_e": {"O98": -1.52, "Ta112": 2.63, "N149": -0.98, "H151": 0.69}, "gap_eV": {"r²SCAN+rVV10": 3.87, "HSE06-D3(BJ)": 4.79}, "band_edges_from_the_vacuum_eV": {"r²SCAN+rVV10": {"highest_filled": -5.21, "lowest_empty": -1.34}, "HSE06-D3(BJ)": {"highest_filled": -5.84, "lowest_empty": -1.05}}, "dipole_e_Å": 0.92}, {"state": "the leaving gas", "is": "a molecule of C₂H₇N", "lengths_Å": {"H102–N114": 1.01}, "stiff_vibrations_per_cm": [1473, 3493], "bonded_neighbours_Å": {"H102": "N114 1.01", "N114": "H102 1.01, C115 1.45, C113 1.45"}, "bader_charges_e": {"H102": 0.4, "N114": -1.14}, "homo_lumo_gap_eV": {"r²SCAN+rVV10": 5.13, "HSE06-D3(BJ)": 5.61}}]}, "structures": {"about": "Positions in Å of the reacting groups and the atoms that hold them, with the vacuum along +z. The slab is periodic in its plane, so two bonded atoms may be printed a cell apart. The minima and saddles are r²SCAN+rVV10's.", "the path's start": "Si74 1.16 10.63 12.48; O98 1.19 11.18 13.95; H102 4.72 9.66 15.20; O105 4.99 11.64 14.21; Ta112 4.82 12.18 16.10; C113 2.89 9.24 15.85; N114 4.24 9.82 16.09; C115 4.95 9.00 17.09; H116 3.00 8.23 15.43; H117 2.31 9.86 15.17; H118 2.36 9.14 16.80; H119 6.00 9.28 17.12; H120 4.86 7.93 16.85; H121 4.52 9.17 18.08; N123 6.68 11.63 16.52; N132 5.28 14.11 15.98; N141 3.96 12.32 17.94; N149 2.78 12.64 15.20; N150 1.62 13.14 15.91; H151 2.29 11.86 14.56; H152 3.01 13.34 14.50; H153 0.89 12.45 15.73; H154 1.83 13.15 16.90", "the saddle": "Si74 1.16 10.62 12.47; O98 1.18 11.16 13.95; H102 4.73 9.64 15.22; O105 4.96 11.64 14.21; Ta112 4.74 12.18 16.10; C113 2.90 9.18 15.84; N114 4.23 9.79 16.10; C115 4.94 9.00 17.12; H116 3.03 8.17 15.43; H117 2.33 9.78 15.14; H118 2.35 9.09 16.78; H119 5.98 9.31 17.17; H120 4.89 7.93 16.88; H121 4.47 9.16 18.09; N123 6.61 11.64 16.53; N132 5.22 14.10 15.99; N141 3.87 12.31 17.93; N149 2.73 12.60 15.20; N150 1.59 13.16 15.91; H151 2.14 11.79 14.53; H152 2.96 13.28 14.47; H153 0.84 12.48 15.80; H154 1.83 13.22 16.89", "the path's end": "Si74 1.12 10.61 12.42; O98 1.02 11.12 13.94; H102 4.99 9.66 15.43; O105 4.96 11.64 14.23; Ta112 4.73 12.24 16.12; C113 3.07 9.26 15.66; N114 4.32 9.84 16.18; C115 4.79 9.09 17.36; H116 3.14 8.16 15.60; H117 2.88 9.64 14.66; H118 2.22 9.52 16.30; H119 5.72 9.53 17.72; H120 4.94 8.04 17.12; H121 4.04 9.16 18.15; N123 6.60 11.63 16.57; N132 5.32 14.13 15.97; N141 3.88 12.42 17.96; N149 2.78 12.59 15.31; N150 1.67 13.26 15.95; H151 1.81 11.53 14.42; H152 2.89 13.05 14.40; H153 0.91 12.59 16.06; H154 1.96 13.53 16.89"}, "notes_on_the_results": {"doubts": ["At the path's start O98–H102 parted already. No saddle was located for that, and one may lie higher.", "One of the potential's lowest adsorbed complexes reacted as DFT relaxed it, by this step or another, so there may be a way with no barrier, or a deeper well before the saddle.", "The barrier counts from the path's start, in which a bond has already changed, and which lies 0.41 eV below the whole adsorbed gas."]}, "run_times": ["search for the lowest product with the learned potential PET-MAD and D3(BJ), 2 runs (154 to 158 atoms): 999 to 1,082 s each on 16 vCPUs (AMD EPYC).", "first guesses at the step's saddles with the learned potential PET-MAD and D3(BJ), 2 runs (154 to 158 atoms): 570 to 826 s each on 16 vCPUs (Intel Xeon).", "relaxations with a learned potential, and not DFT, 3 runs (144 to 154 atoms): 35 to 46 s each on one shared H100.", "checks of the proposed structures with the learned potential PET-MAD and D3(BJ), 3 runs (154 to 158 atoms): 87 to 719 s each on 8 vCPUs (AMD EPYC, Intel Xeon).", "search for the step's paths with the learned potential PET-MAD and D3(BJ) (154 atoms): 7,217 s on 16 vCPUs (Intel Xeon).", "searches for saddles and their ends with a learned potential, and not DFT, 3 runs (154 atoms): 21 to 628 s each on one shared H100.", "single points of a molecule or a capped cluster in HSE06-D3(BJ), ωB97M-V, r²SCAN+rVV10, in a triple-zeta basis, in PySCF, 5 runs (27 to 33 atoms): 270 to 378 s each on 16 vCPUs (AMD EPYC, Intel Xeon).", "single points of a molecule or a capped cluster in HSE06-D3(BJ), ωB97M-V, r²SCAN+rVV10, in a triple-zeta basis, in PySCF, 3 runs (6 to 23 atoms): 22 to 236 s each on 8 vCPUs (AMD EPYC)."]}